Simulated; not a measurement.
{"formula": "Co5Si2B", "space_group": "I4/mcm", "property": "magnetic ground state among collinear orders", "method": {"name": "r²SCAN", "program": "dft", "known_error": "On metals of V to Ni other than oxides and halides in our tests, it told rightly whether a magnet has a net moment or is an antiferromagnet in 82 of 96, made strong magnets' net moments 14% too large on average, and gave moments to 13 of 22 that have no magnetic order. Its competing phases and elements may have used one too. Put on one zero, their energies agreed within 0.13 meV per atom in nine of ten, but about one magnetic run in fifty ended in another state."}, "notes": ["The moments are spins alone, and a site's is that within a sphere whose radius is about 0.4 of its atom's shortest bond.", "A label such as Co1 counts that element's sites, in the structure's order.", "Moments that are too large can reverse the polarisation's sign, as they do in iron.", "r²SCAN puts the magnetic metals Cr, Fe and Co too low in energy beside many of their compounds, so one that has been made can seem unstable, most of all where that element is among its competing phases.", "In our tests r²SCAN made most magnetic metals' net moments too large, a few by over half. A weak moment can be several times too large, and even a large one may not be real."], "caution": "Some of these results are doubtful; see the notes after them.", "structure": {"cell": {"a": 8.551, "c": 4.343}, "sites": [["Co", "4b", 0, 0.5, 0.25], ["Co", "16k", 0.0732, 0.2052, 0], ["Si", "8h", 0.1684, 0.6684, 0], ["B", "4a", 0, 0, 0.25]], "relaxed_in": "r²SCAN", "starting_structure": "a calculated one from the Open Quantum Materials Database"}, "values": {"magnetic_order": "ferromagnetic", "kind_of_order_is_decided_in_this_method": true, "net_moment_μB_per_formula_unit": 5.17, "magnetisation_T": 0.76, "site_moments_μB": {"Co1": 1.44, "Co2": 1.04, "Si": -0.04, "B": -0.05}, "spin_polarisation_at_fermi_level_percent": -35, "list_of_orders": [{"order": "parallel spins", "energy_meV_per_magnetic_atom": 0}, {"order": "spins opposed in none of the Co1–Co1 pairs at 2.17 Å, none of the Co2–Co2 pairs at 2.63 Å, 1/3 at 2.69 Å, half of the Co1–Co2 pairs at 2.82 Å and all of the Co1–Co1 pairs at 6.05 Å", "energy_meV_per_magnetic_atom": 45}, {"order": "spins opposed in none of the Co1–Co1 pairs at 2.17 Å, none of the Co2–Co2 pairs at 2.63 Å, none at 2.69 Å, all of the Co1–Co2 pairs at 2.82 Å and none of the Co1–Co1 pairs at 6.05 Å", "energy_meV_per_magnetic_atom": 50}, {"order": "spins opposed in all of the Co1–Co1 pairs at 2.17 Å, none of the Co2–Co2 pairs at 2.63 Å, 1/3 at 2.69 Å, half of the Co1–Co2 pairs at 2.82 Å and none of the Co1–Co1 pairs at 6.05 Å", "energy_meV_per_magnetic_atom": 92}]}, "ground_state": {"method": "r²SCAN", "program": "dft", "energy_above_hull_meV_per_atom": 27}, "notes_on_the_results": {"notes": ["By their coarse meshes of k-points, the list's energies can be several meV off.", "The polarisation is averaged over about 0.1 eV, and is negative since it favours the minority spin.", "This is the lowest state found from 13 collinear starts. The list's distances and energies, per Co, are from rougher runs with fewer k-points, on the structure relaxed from parallel spins. With the two compared states relaxed and with the full k-points, the best other state lies 39 meV per Co higher. The list leaves out further states, from +65 up."]}}